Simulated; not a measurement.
{"formula": "YMnB", "space_group": "P4/nmm", "property": "plasma frequency and Fermi velocity", "method": {"name": "r²SCAN+rVV10", "program": "The DFT code and BoltzTraP2 26.3.1", "known_error": "In our tests on 28 metals, its plasma frequencies missed the measured ones by 13% in the median and were mostly too high, most of all in the magnets Fe and FeSn, at 1.7 and 2.6 times the measured."}, "notes": ["BoltzTraP2 interpolated the bands from 476 irreducible k-points. The sums over the Fermi surface are at 300 K, without spin–orbit coupling. The plasma frequency is Drude's, unscreened. All electrons are taken to have one mean free path λ, which isn't calculated. Correlations that make electrons heavier are left out.", "These are the figures of the magnetic order that is given, and can change much with that order.", "The remaining notes are on the crystal's structure and ground state.", "r²SCAN+rVV10 can give a metal moments that are too large, or that the real one lacks, and can choose the wrong order."], "values": {"plasma_frequency_eV": 3.6, "rms_fermi_velocity_1e5_m_per_s": 3.91, "resistivity_times_mean_free_path_1e-16_ohm_m2": 15.7, "lowest_plasma_frequency_eV": 3.31, "highest_plasma_frequency_eV": 3.73, "resistivity_times_mean_free_path_along_best_axis_1e-16_ohm_m2": 14.1, "resistivity_times_mean_free_path_along_worst_axis_1e-16_ohm_m2": 20.3, "spin_polarisation_of_current_percent": 23}, "structure": {"origin_choice": 2, "cell": {"a": 3.537, "c": 7.945}, "sites": [["Y", "2c", 0.25, 0.25, 0.3067], ["Mn", "2a", 0.75, 0.25, 0], ["B", "2c", 0.25, 0.25, 0.8546]], "relaxed_in": "r²SCAN+rVV10", "starting_structure": "a calculated one, made by putting other elements into a structure from the Materials Project or the Crystallography Open Database and relaxing it with the learned potential PET-OMat"}, "ground_state": {"method": "r²SCAN+rVV10", "program": "dft", "energy_above_hull_meV_per_atom": 53, "magnetic_order": "ferromagnetic"}, "notes_on_the_results": {"notes": ["The plasma frequency is 3.73 eV in the ab plane and 3.31 along c, with a root mean square of 3.60.", "The resistivity times λ is 14.1 × 10⁻¹⁶ Ω m² in the ab plane and 20.3 along c, with a harmonic mean of 15.7.", "The mean plasma frequency is 2.82 eV for the majority spin and 2.23 eV for the minority spin, which add in squares. In these sums the two spins have 0.23 and 0.30 states per eV and atom, with root-mean-square velocities of 4.65 and 3.23 × 10⁵ m/s. With one relaxation time, the current's spin polarisation is 23%, in favour of the majority spin."]}, "run_times": {"this_property": ["r²SCAN+rVV10 single point with band energies, 5 runs (6 atoms, 968 k-points, spin-polarised): from 9 s (bands at 84 k-points) to 15 s (bands at 320 k-points) on 16 vCPUs (AMD EPYC), summing to 58 s.", "BoltzTraP2, band interpolation and Boltzmann transport, 3 runs (6 atoms): from 5 s (9 bands, 84 irreducible k-points) to 5 s (10 bands, 476 irreducible k-points) on 4 vCPUs (AMD EPYC), summing to 15 s.", "Together these used 16 vCPU-minutes."]}}